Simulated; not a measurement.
{"formula": "Nb2Pt3S8", "space_group": "Pbam", "property": "spin–orbit splittings at the band edges", "method": {"name": "r²SCAN with spin–orbit coupling", "program": "dft", "known_error": "In our tests on 11 semiconductors with no atom heavier than tellurium, r²SCAN's split-off energies were typically 5% under the measured ones (in Carrier and Wei, arXiv:cond-mat/0403409), while its gaps are usually too narrow, and its spin splittings have had only one test against measurement (Sakano et al., arXiv:1205.3005)."}, "notes": ["The bands, and so the gap, were made self-consistent with spin–orbit coupling, with no atom moved.", "The crystal has an inversion, which with time reversal keeps every level twofold, so no band's spins are split.", "Coordinates of k are in the reciprocal axes of the conventional cell."], "values": {"r²SCAN_gap_without_the_coupling_eV": 0.61, "r²SCAN_gap_with_the_coupling_eV": 0.55, "valence_top_at": "Γ", "conduction_bottom_at": "zone-boundary point k = (0, 0, 0.5)", "valence_spin_splitting_meV": 0, "valence_spin_splitting_coefficient_α_eV_Å": 0, "conduction_spin_splitting_meV": 0, "conduction_spin_splitting_coefficient_α_eV_Å": 0}, "structure": {"cell": {"a": 10.62, "b": 14.566, "c": 3.471}, "sites": [["Pt", "2a", 0, 0, 0], ["Pt", "4g", 0.1421, 0.2741, 0], ["Nb", "4h", 0.197, 0.8761, 0.5], ["S", "4g", 0.0301, 0.8419, 0], ["S", "4g", 0.2201, 0.999, 0], ["S", "4h", 0.0716, 0.371, 0.5], ["S", "4h", 0.2362, 0.7098, 0.5]], "relaxed_in": "r²SCAN", "starting_structure": "a guess, made by putting other elements into another crystal's structure, and relaxing or resizing it with learned potentials"}, "ground_state": {"method": "r²SCAN", "program": "dft", "energy_above_hull_meV_per_atom": 0, "magnetic_order": "none"}, "notes_on_the_results": {"notes": ["Without the coupling, neither edge is a threefold level that lies clear of the other bands, so no split-off energy is given.", "The remaining notes are on the crystal's structure and ground state.", "At its size, the gap in r²SCAN is typically 20 to 40% too narrow, by our tests, and can be under half the real one."]}, "run_times": {"this_property": ["r²SCAN+SOC single point with band energies (26 atoms, 32 k-points, with a search for the band edges over many further k-points): 45 s on 16 vCPUs (AMD EPYC)."]}}